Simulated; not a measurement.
{"formula": "RaYb2Mn2O7", "space_group": "I4/mmm", "property": "magnetic ground state among collinear orders", "method": {"name": "r²SCAN+U (U = 1.7 eV on Mn)", "program": "dft", "known_error": "On oxides and halides with a U in our tests, it told rightly whether a magnet has a net moment or is an antiferromagnet in 158 of 184, missed measured ordered moments by 0.3 μB on average, and gave an order to 10 of 11 that really have none."}, "notes": ["The moments are spins alone, and a site's is that within a sphere whose radius is about 0.4 of its atom's shortest bond.", "Nearly all the compounds of Ra from which the hull is built are copies of like elements' compounds, so a missing competing phase is likelier than usual.", "r²SCAN binds trivalent Yb too weakly, by about 0.6 eV for each Yb atom beyond its usual error, and divalent YbCl₂ by 0.4, in our tests against measurement. It also puts Yb's filled 4f levels too high, which narrows the gap of a compound of divalent Yb or closes it."], "caution": "Some of these results are doubtful; see the notes after them.", "values": {"magnetic_order": "antiferromagnetic", "kind_of_order_is_decided_in_this_method": true, "net_moment_μB_per_formula_unit": 0.0, "site_moments_μB": {"Yb": [0.7, -0.7], "Mn": [3.3, -3.3]}, "list_of_orders": [{"order": "Mn opposed to Yb (spins opposed in none of the Mn–Mn pairs at 3.92 Å, none at 4.13 Å, none at 6.28 Å, none of the Yb–Yb pairs at 3.79 Å and all of the Mn–Yb pairs at 3.16 Å)", "energy_meV_per_magnetic_atom": 0}, {"order": "the ground state's order (spins opposed in none of the Mn–Mn pairs at 3.92 Å, none at 4.13 Å, all at 6.28 Å, all of the Yb–Yb pairs at 3.79 Å and none of the Mn–Yb pairs at 3.16 Å)", "energy_meV_per_magnetic_atom": 0.9}, {"order": "spins opposed in none of the Mn–Mn pairs at 3.92 Å, all at 4.13 Å, all at 6.28 Å, all of the Yb–Yb pairs at 3.79 Å and none of the Mn–Yb pairs at 3.16 Å", "energy_meV_per_magnetic_atom": 13.1}, {"order": "spins opposed in all of the Mn–Mn pairs at 3.92 Å, all at 4.13 Å, half at 6.28 Å, half of the Yb–Yb pairs at 3.79 Å and half of the Mn–Yb pairs at 3.16 Å", "energy_meV_per_magnetic_atom": 207}]}, "structure": {"cell": {"a": 3.916, "c": 19.546}, "sites": [["Ra", "2a", 0, 0, 0], ["Yb", "4e", 0, 0, 0.1832], ["Mn", "4e", 0, 0, 0.394], ["O", "2b", 0, 0, 0.5], ["O", "4e", 0, 0, 0.2931], ["O", "8g", 0, 0.5, 0.1132]], "relaxed_in": "r²SCAN+U (U = 1.7 eV on Mn)", "starting_structure": "a guess, made by putting other elements into another crystal's structure, with its cell estimated from like compounds, by learned potentials and a fit to DFT's volumes"}, "ground_state": {"method": "r²SCAN+U", "program": "dft", "energy_above_hull_meV_per_atom": 87}, "notes_on_the_results": {"notes": ["By their coarse meshes of k-points, the list's energies can be several meV off.", "Mn spins are parallel out to 5.70 Å, and opposed in all of the Mn–Mn pairs at 6.27 Å and in none at 6.92 Å. Yb spins are opposed in all of the Yb–Yb pairs at 3.81 Å and in none at 3.92 Å. The pairs of Mn spins that O bridges at over 140° are Mn–O–Mn at 3.92 Å (172°) and 4.14 Å (180°), all parallel.", "This is the lowest state found from 21 collinear starts. The list's distances and energies, per Yb or Mn atom, are from rougher runs with fewer k-points, on the structure relaxed from parallel spins. With the two compared states relaxed and with the full k-points, this state lies 52 meV per Yb or Mn atom below the state that parallel spins led to. The order that is lowest in the list ends 52 meV per Yb or Mn atom above this one. Some spins of a parallel start turned over by themselves, so there is no relaxed parallel state to compare with. The list leaves out further states, from +19.0 up.", "The electrons with a U may settle in several states, and this is the lowest that a search found in this cell. A run that starts from free atoms' orbitals, with high parallel spins, ends instead in another metallic state. Before DFT's relaxation, which may have begun from a structure that a learned potential had relaxed, that lies 7 meV per atom above the lowest state that a search of the orbitals finds.", "Its bands and formation energy have no values with spin–orbit coupling, since the further runs for that didn't find the crystal's magnetic state again.", "The sizes of their spin moments in μB with the coupling, and in brackets without it, are: Yb 0.55 (0.69), Mn 3.30 (3.30).", "The crystal comes out as a metal with its U, which suits insulators: a U favours moments, and an order of charges or orbitals that would open a gap can be missed."]}}